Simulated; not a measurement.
{"formula": "AgNb2Te4", "space_group": "Pm", "property": "relaxed structure and formation energy", "method": {"name": "r²SCAN+rVV10", "program": "dft", "known_error": "On compounds with a large volume per atom in our tests, it missed measured formation enthalpies by 0.06 eV per atom and volumes by 1.7% on average. Its competing phases and elements may have used one too. Put on one zero, their energies agreed within 0.13 meV per atom in nine of ten, but about one magnetic run in fifty ended in another state."}, "notes": ["A learned potential took the relaxation's first steps, and DFT finished it. No distortion of lower symmetry was looked for, except any that an order of spins or orbitals brings, so the crystal may be unstable against one.", "The values with spin–orbit coupling rest on a further run, with no atom moved. All the others leave it out.", "The hull is built from a list of measured and predicted phases of these elements, in the same method. Most of those were relaxed by a learned potential and then loosely by DFT, which in a few left the potential's cell as it was.", "In our tests the cohesive energies of 22 transition metals missed by 0.4 eV per atom on average, and a compound carries its elements' errors in proportion.", "The states at the Fermi level are averaged over about 0.1 eV.", "A label such as Nb1 counts that element's sites, in the structure's order.", "The formation energy is relative to fcc Ag, bcc Nb and trigonal Te."], "values": {"formation_energy_eV_per_atom": -0.447, "energy_above_hull_meV_per_atom": 21, "cohesive_energy_eV_per_atom": 4.27, "band_gap_eV": 0.0, "states_at_fermi_level_per_eV_per_atom": 0.43, "unenhanced_sommerfeld_coefficient_mJ_per_K2_per_mol_of_atoms": 1.02, "density_g_per_cm3": 7.37, "volume_Å3_per_atom": 25.89, "magnetic_order": "none", "formation_energy_with_spin_orbit_eV_per_atom": -0.443, "band_gap_with_spin_orbit_eV": 0.0, "states_at_fermi_level_with_spin_orbit_per_eV_per_atom": 0.42, "dimensions_of_bonding": 3, "is_polar": true, "nearest_neighbours_Å": {"Ag–Te": 2.7, "Nb–Te": 2.76}, "neighbours": {"Ag": "4 Te (1 at 2.70, 2 at 2.83 and 1 at 2.85 Å) [AgTe₄, with angles of 79, 91, 109 and 137°]", "Nb1": "6 Te at 2.79 to 2.96 Å and 2 Nb at 3.04 Å [NbTe₆ octahedron, angles 74 to 112°]", "Nb2": "6 Te at 2.76 to 2.92 Å and 2 Nb at 3.04 Å [NbTe₆ octahedron, angles 74 to 115°]", "Te1": "3 Nb (2 at 2.77 and 1 at 2.83 Å) and 1 Ag at 2.85 Å", "Te2": "1 Ag at 2.70 Å and 3 Nb (2 at 2.88 and 1 at 2.96 Å)", "Te3": "3 Nb (1 at 2.76 and 2 at 2.79 Å)", "Te4": "2 Ag at 2.83 Å and 3 Nb (2 at 2.89 and 1 at 2.92 Å)"}, "shortest_distances_of_other_pairs_Å": {"Ag–Nb": 3.49, "Ag–Ag": 3.6}, "lowest_mixture_of_other_formulas": [{"formula": "NbTe2", "space_group": "C2/m", "share_of_atoms": 0.857, "formation_energy_eV_per_atom": -0.547, "structure_is_from": "the Materials Project"}, {"formula": "Ag", "share_of_atoms": 0.143}], "energy_above_that_mixture_meV_per_atom": 21}, "structure": {"cell": {"a": 6.735, "b": 3.599, "c": 7.822, "beta": 107.11}, "sites": [["Ag", "1a", 0, 0, 0], ["Nb", "1a", 0.2595, 0, 0.4575], ["Nb", "1b", 0.6177, 0.5, 0.4408], ["Te", "1a", 0.4358, 0, 0.1713], ["Te", "1a", 0.9343, 0, 0.643], ["Te", "1b", 0.4554, 0.5, 0.726], ["Te", "1b", 0.9385, 0.5, 0.2591]], "relaxed_in": "r²SCAN+rVV10", "before_relaxation": {"source": "a calculated one, made by putting other elements into a structure from the Materials Project or the Crystallography Open Database and relaxing it with the learned potential PET-OMat", "space_group": "Pm", "cell": {"a": 6.793, "b": 3.647, "c": 7.885, "beta": 106.83}, "sites": [["Ag", "1a", 0, 0, 0], ["Nb", "1a", 0.2513, 0, 0.4535], ["Nb", "1b", 0.6095, 0.5, 0.437], ["Te", "1a", 0.433, 0, 0.1695], ["Te", "1a", 0.9214, 0, 0.6396], ["Te", "1b", 0.441, 0.5, 0.719], ["Te", "1b", 0.9349, 0.5, 0.2608]]}}, "notes_on_the_results": {"notes": ["Through its 4 Te, Ag shares a face with 1 Nb, and corners with 2 Ag (Ag–Te–Ag 79°) and 9 Nb. Through its 6 Te, Nb1 shares a face with 1 Ag, edges with 6 Nb, and corners with 3 Ag. Through its 6 Te, Nb2 shares edges with 6 Nb, and corners with 6 Ag.", "Another structure of this formula, one built by analogy with a form of AgNb₂S₄, in space group P3m1, lies 37 meV per atom above the crystal.", "No lower state came from starting with parallel or opposed spins."]}, "run_times": {"relaxation_and_ground_state": ["r²SCAN+rVV10 single point (7 atoms, 50 k-points, spin-polarised): 3 s on one H100 GPU.", "r²SCAN+rVV10 single point, 8 runs: from 11 s (7 atoms, 200 k-points, light settings) to 72 s (7 atoms, 480 k-points) on 4 vCPUs, summing to 3.7 min.", "r²SCAN+rVV10 single point, 5 runs (spin-polarised, light settings): from 12 s (7 atoms, 168 k-points) to 45 s (14 atoms, 96 k-points) on 16 vCPUs (AMD EPYC), summing to 2.0 min.", "r²SCAN+rVV10 relaxation (7 atoms, 200 k-points, 7 steps): 26 s on 4 vCPUs (AMD EPYC 9R45).", "r²SCAN+rVV10 single point with band energies (7 atoms, 240 k-points, bands at 334 k-points): 33 s on 4 vCPUs (AMD EPYC 9R45).", "r²SCAN+rVV10 single point with density of states (7 atoms, 120 k-points, 960-point k-mesh for the density of states): 26 s on 4 vCPUs (AMD EPYC 9R45).", "r²SCAN+rVV10+SOC single point with density of states (7 atoms, 120 k-points, 960-point k-mesh for the density of states): 56 s on 16 vCPUs (AMD EPYC).", "Together these used 67 vCPU-minutes and 3 s of an H100."]}}